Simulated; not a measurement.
{"formula": "NaInS2", "space_group": "R-3m", "property": "electric field gradients and quadrupole couplings", "method": {"name": "r²SCAN", "program": "dft", "known_error": "In our tests on 74 crystals, 83 quadrupole couplings of various elements lay typically 10% from the measured ones, and within 25% four times in five, though small ones can be far off."}, "notes": ["The gradients are for atoms at rest. Vzz is the tensor's principal value of largest size. A coupling is the size of eQVzz/h, for the isotope's tabulated quadrupole moment Q (Stone, IAEA, INDC(NDS)-0833, 2021).", "Spin–orbit coupling is left out, which can move the gradients at and beside In. In our tests it moved some heavy elements' by next to nothing, and Bi's in Bi₂Se₃ by over half.", "The remaining notes are on the crystal's structure and ground state.", "The gap in r²SCAN is typically 20 to 30% too narrow, by our tests."], "caution": "The crystal's structure or ground state is in some doubt; see the notes after the results.", "structure": {"cell": {"a": 3.822, "c": 19.915}, "sites": [["Na", "3a", 0, 0, 0], ["In", "3b", 0, 0, 0.5], ["S", "6c", 0, 0, 0.24]], "relaxed_in": "r²SCAN", "starting_structure": "a measured one from the Crystallography Open Database"}, "values": {"sites": {"Na": {"Vzz_1e21_V_per_m2": -0.23, "asymmetry": 0.0, "isotope": "23Na", "quadrupole_coupling_size_MHz": 0.571, "highest_NQR_line_MHz": 0.286}, "In": {"Vzz_1e21_V_per_m2": 1.1, "asymmetry": 0.0, "Vzz_axis": "along c", "isotope": "115In", "quadrupole_coupling_size_MHz": 20.6, "highest_NQR_line_MHz": 3.43}, "S": {"Vzz_1e21_V_per_m2": -2.31, "asymmetry": 0.0, "isotope": "33S", "quadrupole_coupling_size_MHz": 3.87, "highest_NQR_line_MHz": 1.93}}}, "ground_state": {"method": "r²SCAN", "program": "dft", "energy_above_hull_meV_per_atom": 0, "magnetic_order": "none"}, "notes_on_the_results": {"notes": ["By Löwdin's projections, In's p orbital along the axis of Vzz holds 0.54 electrons, and the two across it 0.51 each on average. These counts move charge from anions to cations, so they compare only between sites with like neighbours, and to about 0.03 electron. In our tests an imbalance of under 0.2 electron followed the gradient poorly.", "The remaining notes are on the crystal's structure and ground state.", "Learned potentials relaxed some other structures of this formula and put them higher, and DFT didn't calculate them, so one may still be lower."]}, "run_times": {"this_property": ["r²SCAN single point with electric field gradients (4 atoms, 500 k-points): 6 s on 4 vCPUs (AMD EPYC).", "r²SCAN single point (4 atoms, 500 k-points): 5 s on 4 vCPUs (AMD EPYC).", "Together these used 44 vCPU-seconds."]}}